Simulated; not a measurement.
{"formula": "Er2RhSi3", "space_group": "P6_3/mmc", "property": "orbital make-up of the electronic states", "method": {"name": "r²SCAN, with Löwdin's projections of the states", "program": "our DFT code", "known_error": "In our tests on 61 crystals, our DFT code and VASP agreed within 0.05 eV on a centre and 1 point on a share nine times in ten, but another choice of orbitals often changes a share by 10 to 60% of itself, and typically moves a centre by 0.1 eV, or by 0.3 for an early metal's d and 0.7 for a metal's p."}, "notes": ["Our DFT code projects the states on free atoms' orbitals, made orthogonal by Löwdin's method, and our own script averages over energy, so counts and shares are approximate.", "A shell's centre is the mean energy of the middle 80% of its filled states, over all its element's atoms, and its marks are the means around their 10% and 90% points. Its count includes its share of the bonds, so a formally empty shell has one too.", "Energies are from the Fermi level, and states are counted down to −12 eV, or −17 for Er 5d and Si 3p. A shell may have gaps between its marks, so its centre is a mean and needn't be a level. Weight in a distant band can pull a mark far out, and the centre too.", "Densities of states are of both spins, and are converged to about 5%, except beside narrow peaks and in dips. Those at the Fermi level are averaged over about 0.1 eV, so beside a steep edge they take in its tail.", "The rest of the states lies in shells that aren't named, such as most elements' outer s, or in no orbital, as between the atoms. Most metals' empty p shells aren't projected on, so their neighbours' counts and shares take in part of that weight.", "The d shell of Er is wide enough to take in part of the neighbours' states, so its weight in the filled states and at the Fermi level can be too high.", "The remaining notes are on the crystal's structure and ground state.", "Er is calculated as trivalent, with its 4f electrons held in the core, so their moment and levels are left out. Its PAW file is pslibrary's, regenerated with an added f projector that was set by agreement with VASP."], "values": {"filled_shells": {"Er 5d": {"electrons_per_atom": 2.2, "centre_eV": -2.85, "lower_mark_eV": -8.0, "upper_mark_eV": -0.6}, "Rh 4d": {"electrons_per_atom": 8.4, "centre_eV": -2.86, "lower_mark_eV": -4.7, "upper_mark_eV": -1.2}, "Si 3p": {"electrons_per_atom": 2.9, "centre_eV": -3.63, "lower_mark_eV": -7.5, "upper_mark_eV": -1.1}}, "states_at_the_fermi_level_per_eV_per_atom": 0.25, "mean_states_per_eV_per_atom_in_ranges_from_the_fermi_level": {"−1.5 to 0 eV": 0.49, "−0.3 to 0 eV": 0.28, "0 to 0.3 eV": 0.24, "0 to 1.5 eV": 0.31}, "shares_at_the_fermi_level_percent": {"Er 5d": 43, "Si 3p": 29, "Rh 4d": 18, "the rest": 10}, "states_at_the_fermi_level_per_eV_per_atom_of_its_element": {"Er 5d": 0.33, "Rh 4d": 0.27, "Si 3p": 0.14}}, "structure": {"cell": {"a": 8.1, "c": 7.794}, "sites": [["Er", "2b", 0, 0, 0.25], ["Er", "6h", 0.4917, 0.9834, 0.25], ["Rh", "4f", "1/3", "2/3", 0.5321], ["Si", "12k", 0.167, 0.334, 0.5005]], "relaxed_in": "r²SCAN", "starting_structure": "a measured one from the Crystallography Open Database"}, "ground_state": {"method": "r²SCAN", "program": "our DFT code", "energy_above_hull_meV_per_atom": 0, "magnetic_order_without_4f_moments": "none"}, "notes_on_the_results": {"notes": ["Within 1.5 eV of the Fermi level the density of states, per eV and atom and averaged over about 0.1 eV, is highest (0.76) at the lower end of that range. Within 1.5 eV of the Fermi level it is lowest (0.23) at +0.30 eV."]}, "run_times": {"this_property": ["Our DFT code, r²SCAN single point with density of states (24 atoms, 5×5×5 k-mesh, 900-point k-mesh for the density of states): 35 s on 16 vCPUs (AMD EPYC)."]}}